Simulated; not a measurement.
{"formula": "C20H24BrNO3", "space_group": "P1", "property": "spin–orbit splittings at the band edges", "method": {"name": "r²SCAN with spin–orbit coupling", "program": "dft", "known_error": "In our tests on 11 semiconductors with no atom heavier than tellurium, r²SCAN's split-off energies were typically 5% under the measured ones (in Carrier and Wei, arXiv:cond-mat/0403409), while its gaps are usually too narrow, and its spin splittings have had only one test against measurement (Sakano et al., arXiv:1205.3005)."}, "notes": ["The bands, and so the gap, were made self-consistent with spin–orbit coupling, with no atom moved.", "Coordinates of k are in the reciprocal axes of the conventional cell.", "The remaining notes are on the crystal's structure and ground state.", "In a crystal of molecules, the gap in r²SCAN+rVV10 was typically 35 to 45% narrower than by G₀W₀ in our tests."], "values": {"r²SCAN_gap_without_the_coupling_eV": 2.87, "r²SCAN_gap_with_the_coupling_eV": 2.88, "valence_top_at": "near k = (0.5, −0.5, 0.17)", "conduction_bottom_at": "zone-boundary point k = (0, 0.5, −0.5)", "valence_spin_splitting_meV": 0, "valence_spin_splitting_coefficient_α_eV_Å": "under 0.05", "conduction_spin_splitting_meV": 0, "conduction_spin_splitting_coefficient_α_eV_Å": "under 0.05"}, "structure": {"cell": {"a": 4.95, "b": 5.403, "c": 17.38, "alpha": 99.06, "beta": 93.09, "gamma": 100.44}, "sites": [["C", "1a", 0, 0, 0], ["C", "1a", -0.0076, 0.9726, 0.5413], ["C", "1a", 0.0329, 0.1124, 0.6174], ["C", "1a", 0.06, 0.2915, 0.8981], ["C", "1a", 0.1227, 0.7649, 0.522], ["C", "1a", 0.2029, 0.0453, 0.6733], ["C", "1a", 0.2938, 0.6967, 0.5773], ["C", "1a", 0.3294, 0.8377, 0.6524], ["C", "1a", 0.3923, 0.8293, 0.3233], ["C", "1a", 0.5366, 0.2292, 0.4247], ["C", "1a", 0.632, 0.0362, 0.3613], ["C", "1a", 0.6902, 0.2378, 0.2417], ["C", "1a", 0.7394, 0.5291, 0.1396], ["C", "1a", 0.7987, 0.8329, 0.0426], ["C", "1a", 0.7982, 0.1674, 0.3051], ["C", "1a", 0.8192, 0.0467, 0.4826], ["C", "1a", 0.8586, 0.1313, 0.9426], ["C", "1a", 0.8719, 0.3782, 0.1915], ["C", "1a", 0.9154, 0.4263, 0.8422], ["C", "1a", 0.942, 0.6987, 0.0987], ["H", "1a", 0.0621, 0.5493, 0.8132], ["H", "1a", 0.0784, 0.8417, 0.1425], ["H", "1a", 0.0759, 0.5847, 0.0672], ["H", "1a", 0.0899, 0.6533, 0.4639], ["H", "1a", 0.1374, 0.1442, 0.0433], ["H", "1a", 0.1324, 0.883, 0.9687], ["H", "1a", 0.1845, 0.1682, 0.8659], ["H", "1a", 0.206, 0.4328, 0.94], ["H", "1a", 0.2345, 0.1513, 0.7323], ["H", "1a", 0.2633, 0.9087, 0.2846], ["H", "1a", 0.2682, 0.7531, 0.3669], ["H", "1a", 0.3965, 0.5372, 0.5621], ["H", "1a", 0.4682, 0.6735, 0.2892], ["H", "1a", 0.4695, 0.2089, 0.227], ["H", "1a", 0.5909, 0.3903, 0.0974], ["H", "1a", 0.6075, 0.6386, 0.1739], ["H", "1a", 0.6665, 0.9487, 0.0746], ["H", "1a", 0.6582, 0.6899, -0.0005], ["H", "1a", 0.7151, 0.9878, 0.9006], ["H", "1a", 0.731, 0.2533, 0.9739], ["H", "1a", 0.7811, 0.2877, 0.7971], ["H", "1a", 0.7864, 0.5454, 0.8738], ["H", "1a", 0.9299, 0.2723, 0.632], ["H", "1a", 1.0192, 0.2187, 0.3207], ["O", "1a", 0.1173, 0.3707, 0.1915], ["O", "1a", 0.367, 0.3576, 0.4124], ["O", "1a", 0.8142, 0.9259, 0.409], ["N", "1a", 0.6684, 0.2216, 0.4958], ["Br", "1a", 0.5526, 0.7356, 0.7291]], "relaxed_in": "r²SCAN+rVV10", "starting_structure": "a measured one from the Crystallography Open Database"}, "ground_state": {"method": "r²SCAN+rVV10", "program": "dft", "energy_above_hull_meV_per_atom": 188, "magnetic_order": "none"}, "notes_on_the_results": {"notes": ["Without the coupling, neither edge is a threefold level that lies clear of the other bands, so no split-off energy is given.", "Spins at the valence edge: the band's two branches lie within 1 meV of each other. Near the zone-boundary point k = (0.5, −0.5, 0) they have no splitting that is linear in k, or one with a coefficient under 0.05 eV Å.", "Spins at the conduction edge: the band's two branches lie within 1 meV of each other. Near the zone-boundary point k = (0, 0.5, −0.5) they have no splitting that is linear in k, or one with a coefficient under 0.05 eV Å. The fit gives about 0.006, which is too small to be resolved here.", "The remaining notes are on the crystal's structure and ground state.", "Its volume ends 9% smaller than in the measured structure from which it began. The calculation leaves out thermal and zero-point expansion."]}, "run_times": {"this_property": ["r²SCAN single point, 2 runs (49 atoms): 14 s (24 k-points) and 52 s (98 k-points) on 16 vCPUs.", "r²SCAN single point with band energies, 3 runs (49 atoms, 24 k-points): from 15 s (bands at 15 k-points) to 28 s (bands at 96 k-points) on 16 vCPUs, summing to 63 s.", "r²SCAN+SOC single point with band energies (49 atoms, 24 k-points, with a search for the band edges over many further k-points): 74 s on 16 vCPUs (AMD EPYC).", "Together these used 54 vCPU-minutes."]}}